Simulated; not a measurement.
{"formula": "YBi3", "space_group": "Pmm2", "property": "Bader charges", "method": {"name": "r²SCAN+rVV10, with Bader's analysis of the density", "program": "our DFT code", "known_error": "In our tests on over 100 crystals, our DFT code's and VASP's mean charges of an element differed by 0.01 e in the median, and by about 0.3 e at most, in perchlorates, where our DFT code's match a calculation with all the electrons."}, "notes": ["Sites are numbered by element in the order of the structure's list, and are given only where an element's atoms differ by 0.05 e or more.", "A Bader charge is not an oxidation state: in a salt it's usually smaller, and in an alloy it also counts how the atoms share the space.", "Our own script averages the atoms' charges, and gives any maximum of the density on a bond between two like atoms of a non-metal or metalloid to those atoms.", "Electrons between the atoms, as in an electride, count as an atom's unless the density has a maximum there.", "The values leave out spin–orbit coupling."], "values": {"mean_charges_e": {"Y": 1.7, "Bi": -0.57}, "charges_of_unlike_sites_e": {"Bi1": -0.57, "Bi2": -1.2, "Bi3": 0.07}, "mean_basin_volumes_Å3": {"Y": 18.5, "Bi": 37.6}}, "structure": {"cell": {"a": 4.518, "b": 6.297, "c": 4.611}, "sites": [["Y", "1a", 0, 0, 0], ["Bi", "1b", 0, 0.5, 0.1383], ["Bi", "1c", 0.5, 0, 0.5101], ["Bi", "1d", 0.5, 0.5, 0.6976]], "relaxed_in": "r²SCAN+rVV10", "starting_structure": "a calculated one from the Alexandria database"}, "ground_state": {"method": "r²SCAN+rVV10", "program": "our DFT code", "energy_above_hull_meV_per_atom": 83, "magnetic_order": "none"}, "notes_on_the_results": {"notes": ["The remaining notes are on the crystal's structure and ground state.", "Spin–orbit coupling takes the ground state's density of states at the Fermi level from 0.08 to 0.14 per eV per atom."]}, "run_times": {"this_property": ["Our DFT code, r²SCAN+rVV10 single point with Bader charges (4 atoms, 1,584 k-points): 14 s on 16 vCPUs (AMD EPYC)."]}}